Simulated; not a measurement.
{"formula": "Lu2ZnO4", "space_group": "Fd-3m", "property": "refractive index and optical absorption", "method": {"name": "r²SCAN by independent particles, moved to HSE06's gap, without excitons, local fields, phonons or spin–orbit coupling", "program": "dft", "known_error": "In our tests on 54 crystals with direct gaps over 1.2 eV, it missed the refractive index measured below the gap by 3% on average, while Abbe numbers were about a quarter too high, and absorption near the edge was often only half the measured."}, "notes": ["r²SCAN puts lutetium's filled 4f level too high, so it may form the valence top here or mix into it, where a real crystal's doesn't.", "The remaining notes are on the crystal's structure and ground state.", "The gap in r²SCAN is typically 20 to 30% too narrow, by our tests."], "values": {"refractive_index_at_long_wavelengths": 1.93, "electronic_permittivity": 3.74, "refractive_index_at_589_nm": 1.97, "abbe_number": 39, "onset_of_direct_absorption_at_1_per_μm_eV": 4.21, "onset_above_band_gap_eV": 0.02, "onset_of_direct_absorption_at_10_per_μm_eV": 6.06, "direct_absorption_at_589_nm_per_μm": 0, "efficiency_of_an_ideal_solar_cell_0.5_μm_thick_by_direct_absorption_percent": 0.0}, "structure": {"origin_choice": 2, "cell": {"a": 9.089}, "sites": [["Lu", "16c", 0, 0, 0], ["Zn", "8b", 0.375, 0.375, 0.375], ["O", "32e", 0.2439, 0.2439, 0.2439]], "relaxed_in": "r²SCAN", "starting_structure": "a guess, made by putting other elements into a structure that a learned potential had relaxed, and scaling its cell"}, "ground_state": {"method": "r²SCAN", "program": "dft", "energy_above_hull_meV_per_atom": 140, "magnetic_order": "none"}, "notes_on_the_results": {"notes": ["Every transition is moved up by 1.34 eV, which makes the least direct gap 4.18 eV, as in HSE06. That is also its band gap.", "The transition across r²SCAN's least direct gap, at Γ, is allowed: its Kane energy 2|p|²/m is 3.20 eV, as a mean over polarisations. That is summed over the 3 transitions within about 0.03 eV of the lowest.", "Up to 11 eV, the mean ε₂, smoothed by 0.1 eV, has a peak of 5.1 at 7.5 eV.", "The onsets share the error of HSE06's gap. In our tests on crystals other than halides to which it gave 4 to 6 eV, HSE06 missed 14 measured band gaps by 0.4 eV on average, nearly always too narrow, and 28 edges of absorption by as much, either way."]}, "run_times": {"this_property": ["HSE06 single point (14 atoms, 4×4×4 k-mesh): 15 s on 16 vCPUs (AMD EPYC).", "r²SCAN single point with independent-particle optics (14 atoms, 5×5×5 k-mesh, 148 bands, k·p interpolation between the k-points): 44 s on 4 vCPUs (AMD EPYC).", "r²SCAN single point with independent-particle optics (14 atoms, 5×5×5 k-mesh, 1 k-point for the optics, 43 empty bands): 13 s on 4 vCPUs (AMD EPYC).", "Together these used 7.8 vCPU-minutes."]}}